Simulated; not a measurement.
{"formula": "LaMg2Sn2", "space_group": "P4/mmm", "property": "Mössbauer parameters", "of": {"nucleus": "119Sn"}, "method": {"name": "r²SCAN", "program": "dft", "known_error": "In our tests its isomer shifts missed 27 measured ones by 0.12 mm/s on average, and its splittings were typically a quarter off, and too large for tin(II)."}, "notes": ["The parameters are for atoms at rest. Velocities are for the γ ray of 23.87 keV. The splitting has the sign of eQVzz, for the excited level's tabulated quadrupole moment Q of −132 mb (Stone, IAEA, INDC(NDS)-0833, 2021).", "The isomer shift is against CaSnO₃ or SnO₂, from the density at the nucleus by a straight line that is fitted to the measured shifts of 27 sites. How well it ranks similar crystals hasn't been tested.", "Spin–orbit coupling is left out, which can move the gradients at and beside Sn. In our tests it moved some heavy elements' by next to nothing, and Bi's in Bi₂Se₃ by over half."], "caution": "The crystal's structure or ground state is in some doubt; see the notes after the results.", "structure": {"cell": {"a": 4.54, "c": 6.506}, "sites": [["La", "1a", 0, 0, 0], ["Mg", "2e", 0, 0.5, 0.5], ["Sn", "2h", 0.5, 0.5, 0.2145]], "relaxed_in": "r²SCAN", "starting_structure": "a calculated one from the Alexandria database"}, "values": {"sites": {"Sn": {"isomer_shift_mm_per_s": 1.95, "quadrupole_splitting_mm_per_s": -1.1, "Vzz_1e21_V_per_m2": 13.2, "asymmetry": 0, "Vzz_axis": "along c (towards a neighbouring Sn)"}}}, "ground_state": {"method": "r²SCAN", "program": "dft", "energy_above_hull_meV_per_atom": 55, "magnetic_order": "none"}, "notes_on_the_results": {"notes": ["By Löwdin's projections, Sn's valence shell holds 1.53 s and 3.51 p electrons, of which the p orbital along the axis of Vzz holds 0.99 electrons, and the two across it 1.26 each on average. These counts move charge from anions to cations, so they compare only between sites with like neighbours, and to about 0.03 electron. In our tests such counts followed large changes of a gradient, but not always those of about 10%. In a few test crystals an s electron was worth about +3.6 mm/s of shift, and a p electron −0.4.", "The remaining notes are on the crystal's structure and ground state.", "Another structure of this formula, one from Alexandria in space group I4/mmm, lies 20 meV per atom below the crystal."]}, "run_times": {"this_property": ["r²SCAN single point with electric field gradients, 2 runs (5 atoms): 16 s (1,372 k-points) and 28 s (2,916 k-points) on 4 vCPUs (Intel Xeon).", "r²SCAN single point (5 atoms, 640 k-points): 13 s on 4 vCPUs (Intel Xeon).", "Together these used 3.8 vCPU-minutes."]}}